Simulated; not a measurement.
{"material": "amorphous La₀.₆Al₀.₄O₁.₅ on GaN", "family": "amorphous insulators on GaN and silicon carbide", "design": {"channel": "GaN", "host": "La", "guest": "Al", "share": 0.4, "nitrogen": 0}, "what": "one cell of amorphous La₀.₆Al₀.₄O₁.₅", "formula": "Al16La24O60", "method": "Quenched from the melt with the learned potential PET-MAD, which also gave the vibrations, and relaxed with its cell in r²SCAN (our DFT code). The gap with vibrations is from one snapshot, so its difference from the gap at rest is noisy. A gap is at Γ. It passes over one filled level for every 20 anions, and up to as many empty ones that are spread over fewer than ten atoms. The optical permittivity is from r²SCAN in VASP.", "check_against_measurements": {"summary": "Barriers for holes were compared with 18 photoemission values from three groups, mostly of simple oxides on GaN. A change of insulator within one group's values was 0.63 eV off, against 1.03 eV for predicting no change, but among the metal oxides alone it was hardly better than predicting no change. Barriers for electrons failed the same check (1.6 eV off, no better than no change), and oxynitrides, the interface's own dipole and the other properties are unchecked.", "properties": {"barrier for holes": {"bar": "missed, with an error in a change of 0.63 eV, where 0.5 was allowed and predicting no change gives 1.03", "least_change_taken_as_resolved": "0.65 eV"}}, "failed": {"barrier for electrons": "an error in a change of 1.63 eV, against a bar of 0.50 and 1.60 for predicting no change"}}, "known_limit": "Against 12 measured cases on GaN and SiC, ten of this method's conduction edges were within about 0.8 eV, as often high as low. MgO's was about 3 eV too low, and that of an oxide of Al and Ti 1.5 eV too high. So a change in the barrier for electrons between insulators was no better than predicting none.", "caveats": ["By our own rule, a cell is partly crystallised if its cations' strongest Bragg peak is over half a perfect crystal's. Glassy ones have 0.15 to 0.4 of it, and some lie between.", "The hybrid's gaps of these glasses can miss those of real films by about 2 eV either way. Silica's is 9.9 eV against a measured 8.9 (Afanas'ev and Stesmans, 2000), and MgO's barriers on GaN are 2.3 eV for holes and 0.1 for electrons, against a measured 1.2 and 2.8 (Supardan and colleagues, 2019)."], "quench_ps": 13.8, "partly_crystallised": false, "density_g_cm3": 5.019, "optical_permittivity_zz": 3.531, "gap_ev": {"r2scan": 4.129, "hse06": 5.133, "dielectric_dependent_pbe0": 6.164, "dielectric_dependent_pbe0_with_vibrations": 5.976}, "cations": {"Al": {"anions_around": 4.062, "median_bond_angstrom": 1.766}, "La": {"anions_around": 6.667, "median_bond_angstrom": 2.487}}, "largest_force_left_ev_angstrom": 0.016, "structure_from_learned_potential": {"lattice_angstrom": [[11.573, 0.0, 0.0], [0.0, 11.573, 0.0], [0.0, 0.0, 11.573]], "sites_fractional": [["Al", 0.6236, 0.5773, 0.2781], ["Al", 0.0471, 0.0564, 0.557], ["Al", 0.0936, 0.3105, 0.1484], ["La", 0.2024, 0.6752, 0.1129], ["La", 0.0624, 0.0152, 0.8519], ["O", 0.9623, 0.992, 0.67], ["O", 0.1423, 0.7879, 0.6251], ["Al", 0.4366, 0.493, 0.7106], ["O", 0.6257, 0.4262, 0.8721], ["O", 0.0981, 0.4318, 0.5151], ["O", 0.3139, 0.1713, 0.9237], ["O", 0.7269, 0.943, 0.7215], ["O", 0.3756, 0.896, 0.6167], ["Al", 0.739, 0.3585, 0.8016], ["O", 0.9662, 0.5965, 0.7936], ["O", 0.8917, 0.0318, 0.9729], ["O", 0.2821, 0.4475, 0.3805], ["O", 0.9318, 0.746, 0.489], ["La", 0.6978, 0.9784, 0.9146], ["O", 0.4813, 0.8427, 0.127], ["La", 0.372, 0.9449, 0.9778], ["O", 0.7318, 0.8066, 0.0146], ["Al", 0.2244, 0.438, 0.6061], ["O", 0.0295, 0.2259, 0.8296], ["La", 0.8918, 0.5085, 0.2097], ["O", 0.7754, 0.9954, 0.4631], ["La", 0.4653, 0.4771, 0.0236], ["La", 0.793, 0.1121, 0.639], ["O", 0.0158, 0.6773, 0.2234], ["O", 0.9919, 0.8298, 0.8717], ["O", 0.6198, 0.4753, 0.1677], ["O", 0.1584, 0.8779, 0.1011], ["O", 0.3324, 0.6854, 0.9296], ["La", 0.1157, 0.7865, 0.42], ["O", 0.1443, 0.44, 0.7357], ["La", 0.3569, 0.0704, 0.5163], ["La", 0.454, 0.8236, 0.3334], ["La", 0.7375, 0.6102, 0.882], ["O", 0.3423, 0.0746, 0.1444], ["O", 0.5293, 0.9843, 0.4452], ["La", 0.7923, 0.8073, 0.3699], ["O", 0.2805, 0.6948, 0.3275], ["O", 0.1259, 0.5572, 0.9595], ["O", 0.5313, 0.412, 0.6144], ["O", 0.8631, 0.4121, 0.8745], ["Al", 0.2371, 0.8982, 0.6748], ["Al", 0.6051, 0.764, 0.0892], ["La", 0.9388, 0.8206, 0.0702], ["O", 0.2369, 0.3036, 0.1028], ["O", 0.5066, 0.1635, 0.6443], ["La", 0.1758, 0.0299, 0.2362], ["O", 0.2331, 0.8996, 0.8246], ["O", 0.4967, 0.5789, 0.3602], ["Al", 0.3543, 0.5624, 0.3139], ["O", 0.216, 0.2367, 0.3738], ["O", 0.6747, 0.2059, 0.4851], ["O", 0.6817, 0.0953, 0.2702], ["O", 0.8099, 0.2921, 0.1836], ["O", 0.5191, 0.8456, 0.8526], ["La", 0.1757, 0.6537, 0.7893], ["La", 0.8815, 0.2315, 0.9969], ["La", 0.9136, 0.7867, 0.6893], ["O", 0.0156, 0.3839, 0.0376], ["O", 0.7725, 0.3901, 0.6569], ["O", 0.4741, 0.2661, 0.4108], ["O", 0.6232, 0.7484, 0.479], ["Al", 0.6497, 0.0673, 0.4144], ["La", 0.6165, 0.2796, 0.2306], ["La", 0.9732, 0.3614, 0.6677], ["La", 0.8884, 0.1092, 0.3046], ["O", 0.7487, 0.5476, 0.362], ["O", 0.3059, 0.3133, 0.5776], ["O", 0.968, 0.1883, 0.5454], ["O", 0.6518, 0.7171, 0.2255], ["O", 0.3844, 0.4106, 0.8317], ["O", 0.4803, 0.2807, 0.0755], ["O", 0.8939, 0.9269, 0.2356], ["O", 0.0548, 0.3957, 0.2679], ["O", 0.7359, 0.6848, 0.6969], ["Al", 0.3491, 0.204, 0.0722], ["Al", 0.3364, 0.3149, 0.4297], ["Al", 0.5497, 0.2731, 0.5482], ["La", 0.5008, 0.2274, 0.837], ["O", 0.0346, 0.1712, 0.1586], ["O", 0.7295, 0.2074, 0.827], ["O", 0.5096, 0.6227, 0.7517], ["O", 0.3151, 0.5532, 0.6388], ["O", 0.5629, 0.6542, 0.9884], ["O", 0.8835, 0.5967, 0.027], ["Al", 0.9767, 0.5155, 0.9328], ["Al", 0.4702, 0.7056, 0.8738], ["O", 0.5301, 0.0683, 0.9436], ["Al", 0.1413, 0.3734, 0.3843], ["La", 0.673, 0.5579, 0.5543], ["La", 0.5702, 0.8411, 0.6462], ["La", 0.1914, 0.3346, 0.8944], ["O", 0.2902, 0.9341, 0.3738], ["O", 0.1835, 0.0362, 0.6262], ["O", 0.051, 0.9947, 0.4179], ["O", 0.3464, 0.5441, 0.1645]]}, "structure_after_r2scan": {"lattice_angstrom": [[11.91, -0.001, 0.155], [-0.001, 11.393, -0.151], [0.155, -0.151, 11.525]], "sites_fractional": [["Al", 0.6176, 0.5842, 0.281], ["Al", 0.0426, 0.054, 0.555], ["Al", 0.0912, 0.311, 0.1525], ["La", 0.2017, 0.6789, 0.1115], ["La", 0.063, 0.0105, 0.8422], ["O", 0.9576, 0.988, 0.6668], ["O", 0.1384, 0.7819, 0.6187], ["Al", 0.4366, 0.4941, 0.7077], ["O", 0.6301, 0.4206, 0.8782], ["O", 0.1073, 0.4314, 0.5223], ["O", 0.3209, 0.1725, 0.9223], ["O", 0.7192, 0.9503, 0.7175], ["O", 0.3698, 0.8968, 0.6069], ["Al", 0.7452, 0.3499, 0.8134], ["O", 0.9735, 0.5767, 0.7921], ["O", 0.8959, 0.0235, 0.9699], ["O", 0.2831, 0.4496, 0.3762], ["O", 0.9241, 0.7338, 0.4877], ["La", 0.6979, 0.9803, 0.912], ["O", 0.4814, 0.8477, 0.124], ["La", 0.3741, 0.9454, 0.9698], ["O", 0.7309, 0.8061, 0.0143], ["Al", 0.2302, 0.4359, 0.6093], ["O", 0.0389, 0.2256, 0.8372], ["La", 0.8943, 0.5084, 0.2176], ["O", 0.7677, 0.9974, 0.4586], ["La", 0.4691, 0.4793, 0.0243], ["La", 0.7919, 0.1187, 0.6337], ["O", 0.0162, 0.6794, 0.2324], ["O", 0.0036, 0.8168, 0.8662], ["O", 0.6138, 0.4795, 0.1677], ["O", 0.1503, 0.8797, 0.1037], ["O", 0.3371, 0.6915, 0.9264], ["La", 0.1009, 0.7808, 0.4093], ["O", 0.1547, 0.4344, 0.7413], ["La", 0.352, 0.0767, 0.5174], ["La", 0.4443, 0.83, 0.3265], ["La", 0.7416, 0.6061, 0.8966], ["O", 0.3399, 0.0712, 0.1382], ["O", 0.5282, 0.9844, 0.4415], ["La", 0.787, 0.8038, 0.3732], ["O", 0.2715, 0.6996, 0.3217], ["O", 0.1232, 0.5639, 0.9624], ["O", 0.5336, 0.4134, 0.6112], ["O", 0.8633, 0.4068, 0.8874], ["Al", 0.233, 0.8939, 0.6631], ["Al", 0.6048, 0.7692, 0.0904], ["La", 0.9397, 0.8243, 0.0679], ["O", 0.2312, 0.2963, 0.1078], ["O", 0.504, 0.1631, 0.6414], ["La", 0.1769, 0.0386, 0.2384], ["O", 0.2329, 0.8967, 0.8149], ["O", 0.4848, 0.5972, 0.3499], ["Al", 0.3483, 0.5679, 0.3077], ["O", 0.2215, 0.2353, 0.3721], ["O", 0.6704, 0.209, 0.4816], ["O", 0.6809, 0.0959, 0.2654], ["O", 0.8109, 0.2961, 0.1858], ["O", 0.5189, 0.8476, 0.847], ["La", 0.1765, 0.6603, 0.7929], ["La", 0.8908, 0.2268, 0.0004], ["La", 0.9175, 0.7763, 0.6871], ["O", 0.0192, 0.3877, 0.0444], ["O", 0.7795, 0.3716, 0.6667], ["O", 0.4752, 0.2663, 0.4047], ["O", 0.6345, 0.7409, 0.4957], ["Al", 0.6459, 0.0685, 0.4096], ["La", 0.6173, 0.281, 0.2258], ["La", 0.9796, 0.3696, 0.6799], ["La", 0.8824, 0.1098, 0.304], ["O", 0.7393, 0.5496, 0.3605], ["O", 0.3128, 0.3127, 0.5714], ["O", 0.9671, 0.1886, 0.5479], ["O", 0.6468, 0.7259, 0.2283], ["O", 0.3905, 0.4116, 0.8312], ["O", 0.4745, 0.283, 0.0814], ["O", 0.8833, 0.9249, 0.2351], ["O", 0.0545, 0.3943, 0.278], ["O", 0.7506, 0.6715, 0.7129], ["Al", 0.3482, 0.2047, 0.0734], ["Al", 0.3402, 0.3176, 0.4216], ["Al", 0.5458, 0.2726, 0.5437], ["La", 0.5047, 0.2288, 0.8362], ["O", 0.0301, 0.1711, 0.1613], ["O", 0.7354, 0.1978, 0.8375], ["O", 0.5147, 0.6212, 0.7456], ["O", 0.317, 0.5538, 0.6433], ["O", 0.5622, 0.6587, 0.9863], ["O", 0.8882, 0.5998, 0.0344], ["Al", 0.9799, 0.5145, 0.9389], ["Al", 0.4745, 0.7051, 0.87], ["O", 0.5316, 0.0697, 0.9416], ["Al", 0.146, 0.3733, 0.3871], ["La", 0.6801, 0.5557, 0.5683], ["La", 0.5623, 0.8563, 0.6416], ["La", 0.1985, 0.3347, 0.8986], ["O", 0.2915, 0.9475, 0.3693], ["O", 0.1757, 0.0335, 0.6216], ["O", 0.0464, 0.9911, 0.4133], ["O", 0.3393, 0.5436, 0.1583]]}, "run_times": ["r²SCAN and HSE06 on the channel's crystal in our DFT code (4 atoms): 11 s on 16 vCPUs (Intel Xeon).", "melt, quench and vibrations of the glass with PET-MAD, 6 runs (100 atoms): 806 to 864 s each on 4 vCPUs (Intel Xeon).", "r²SCAN relaxation of the glass in our DFT code, 6 runs (100 atoms): 93 to 363 s each on 16 vCPUs (AMD EPYC, Intel Xeon).", "levels of the glass in our DFT code, once with HSE06 and twice with dielectric-dependent PBE0, 6 runs (100 atoms): 216 to 385 s each on 16 vCPUs (AMD EPYC).", "melt and quench of the insulator on the channel with PET-MAD, 10 runs (282 atoms): 1,189 to 6,987 s each on 16 vCPUs (AMD EPYC).", "r²SCAN relaxation of the stack in our DFT code, 10 runs (372 atoms): 440 to 746 s each on 16 vCPUs (AMD EPYC, Intel Xeon)."]}